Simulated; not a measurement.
{"formula": "Ba4SrHf5O15", "space_group": "R-3m", "property": "dielectric response", "method": {"name": "r²SCAN perturbation theory, at 0 K", "program": "dft"}, "notes": ["The indices and the reflectance, at normal incidence, hold well below the gap and above the vibrations, and the polarisability is by Clausius and Mossotti's relation. A single permittivity is a mean over directions, and the single index and the reflectance follow from the mean electronic permittivity. The principal indices are listed lowest first, and the birefringence is their spread.", "Tensors have x along a and y in the plane of a and b, and a Born tensor is that of the atom at its site's listed position, with a row for each direction of the field. An element's sites are numbered in the structure's order.", "The listed frequencies are harmonic, at Γ and transverse, with each degenerate set given once, and a negative one is imaginary. Stability away from Γ wasn't calculated.", "The values leave out spin–orbit coupling.", "The remaining notes are on the crystal's structure and ground state.", "The gap in r²SCAN is typically 20 to 30% too narrow, by our tests."], "caution": "Some of these results are doubtful; see the notes after them.", "values": {"static_permittivity": null, "electronic_permittivity": 4.28, "ionic_permittivity": null, "refractive_index": 2.07, "principal_refractive_indices": [2.069, 2.07, 2.07], "birefringence": 0.001, "reflectance_below_the_gap": 0.121, "electronic_polarisability_Å3_per_formula_unit": 45.1, "static_permittivity_tensor": null, "electronic_permittivity_tensor": [[4.28, 0, 0], [0, 4.28, 0], [0, 0, 4.28]], "born_charges_e": [{"site": "Ba1", "mean": 2.72, "tensor": [[2.74, 0, 0], [0, 2.74, 0], [0, 0, 2.67]]}, {"site": "Ba2", "mean": 2.73, "tensor": [[2.72, 0, 0], [0, 2.72, 0], [0, 0, 2.74]]}, {"site": "Sr", "mean": 2.59, "tensor": [[2.56, 0, 0], [0, 2.56, 0], [0, 0, 2.65]]}, {"site": "Hf1", "mean": 5.72, "tensor": [[5.74, 0, 0], [0, 5.74, 0], [0, 0, 5.68]]}, {"site": "Hf2", "mean": 5.74, "tensor": [[5.75, 0, 0], [0, 5.75, 0], [0, 0, 5.71]]}, {"site": "Hf3", "mean": 5.77, "tensor": [[5.75, 0, 0], [0, 5.75, 0], [0, 0, 5.81]]}, {"site": "O1", "mean": -2.81, "tensor": [[-1.8, 0, 0], [0, -3.73, -1.17], [0, -1.21, -2.9]]}, {"site": "O2", "mean": -2.81, "tensor": [[-3.24, 0.71, -1.07], [0.71, -2.42, 0.62], [-1.07, 0.62, -2.78]]}, {"site": "O3", "mean": -2.82, "tensor": [[-3.24, 0.71, -1.02], [0.71, -2.42, 0.59], [-1.0, 0.58, -2.8]]}], "infrared_active_frequencies_cm-1": [-4, 57, 73, 86, 99, 109, 110, 132, 154, 195, 196, 208, 218, 219, 223, 297, 375, 390, 409, 528, 532, 557, 587, 752, 825], "permittivity_that_each_adds": null, "other_optical_frequencies_cm-1": [-84, 73, 87, 96, 98, 100, 105, 133, 151, 170, 186, 209, 212, 219, 221, 301, 373, 385, 402, 549, 576, 749, 813], "highest_polar_longitudinal_frequency_cm-1": 825}, "structure": {"cell": {"a": 5.892, "c": 36.061}, "sites": [["Ba", "6c", 0, 0, 0.1999], ["Ba", "6c", 0, 0, 0.3996], ["Sr", "3a", 0, 0, 0], ["Hf", "3b", 0, 0, 0.5], ["Hf", "6c", 0, 0, 0.0995], ["Hf", "6c", 0, 0, 0.3003], ["O", "9e", 0.5, 0, 0], ["O", "18h", 0.1654, 0.8346, 0.9341], ["O", "18h", 0.1666, 0.8334, 0.1332]], "relaxed_in": "r²SCAN", "starting_structure": "a calculated one from the Materials Project"}, "ground_state": {"method": "r²SCAN", "program": "dft", "energy_above_hull_meV_per_atom": 9, "magnetic_order": "none"}, "notes_on_the_results": {"notes": ["The static permittivity is too unsure to count as a result. A vibration at Γ is imaginary, at 84i cm⁻¹, so in r²SCAN the crystal would distort, unless zero-point motion or heat holds it. The ions' response holds only at a minimum. Moving the atoms along the vibration at 84i cm⁻¹ would lower the space group to R32. From the electrons and the real vibrations alone, the static permittivity would be 47.8 in the plane of a and b and 49.8 along c, with a mean of 48.4. That leaves out a polar vibration that came out imaginary or at zero, so a real crystal's value may be far higher for a field along that vibration's dipole.", "The lowest optical vibration's kinetic energy is 100% O, and the highest one's 100% O.", "By site, the lowest vibration's kinetic energy is 75% O1 and 24% O2.", "The structure's symmetry forbids piezoelectricity."], "on_the_method": {"known_error": "In our tests against measurements, in r²SCAN, electronic permittivities under 5, in transition metals' compounds, were typically 10% off (4 crystals)."}}, "run_times": {"this_property": ["r²SCAN DFPT Γ-point phonons, permittivity and Born charges with their ground state (25 atoms, 32 k-points, further k-points of its own for the field's response): 4.8 min on 4 vCPUs (Intel Xeon 6975P-C)."]}}